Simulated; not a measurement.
{"formula": "TaIrTe4", "space_group": "Pmn2_1", "property": "dilute substitutional solute", "of": {"solute": "Al"}, "method": {"name": "r²SCAN+rVV10 supercell, relaxed in a fixed cell and corrected for its strain", "program": "dft", "known_error": "In pure non-magnetic metals, plain r²SCAN missed 22 measured heats of solution by 0.13 eV on average and up to 0.5, 32 changes of volume by 0.6 Å³ and up to 3.8, with transition metals' the worst, and 18 bindings with a vacancy by 0.07 eV and up to 0.2, and all three heats at saturation were 0.3 to 0.7 eV too high; no compound was checked."}, "notes": ["One atom of Al took the place of one of Ta or Ir or Te in a supercell of 72 atoms that repeats every 11.4 Å, and the atoms were relaxed in the fixed cell. Each of 12 unlike sites was calculated.", "An element's sites are numbered in the order in which the structure lists them.", "The values leave out spin–orbit coupling."], "caution": "Some of these results are doubtful; see the notes after them.", "values": {"replaces": "Ta", "site": ["Ta", "2a", 0, 0.7699, 0.4914], "heat_of_solution_from_its_element_eV": -0.45, "chemical_potential_of_the_replaced_atom_for_that_heat_from_its_element_eV": -1.34, "heat_of_solution_at_saturation_eV": 0.78, "change_of_volume_Å3_per_solute_atom": 6.7}, "structure": {"cell": {"a": 3.805, "b": 12.533, "c": 13.454}, "sites": [["Ir", "2a", 0, 0.0349, 0], ["Ir", "2a", 0, 0.2537, 0.4928], ["Ta", "2a", 0, 0.5543, 0.0045], ["Ta", "2a", 0, 0.7699, 0.4914], ["Te", "2a", 0, 0.0644, 0.398], ["Te", "2a", 0, 0.1773, 0.8506], ["Te", "2a", 0, 0.3489, 0.1055], ["Te", "2a", 0, 0.3936, 0.6454], ["Te", "2a", 0, 0.5649, 0.3923], ["Te", "2a", 0, 0.694, 0.857], ["Te", "2a", 0, 0.8459, 0.0943], ["Te", "2a", 0, 0.9134, 0.6358]], "relaxed_in": "r²SCAN+rVV10", "starting_structure": "a calculated one from the Materials Project"}, "ground_state": {"method": "r²SCAN+rVV10", "program": "dft", "energy_above_hull_meV_per_atom": 0, "magnetic_order": "none"}, "notes_on_the_results": {"notes": ["Its heat of solution on Ta2 is −0.45 eV, counted from fcc Al (space group Fm-3m), so dissolving it gives off heat. That is for the growth of the host that favours the solute most, with a chemical potential, counted from the element at 0 K, of −1.34 eV for Ta, in equilibrium with solid IrTe₃ (structure by analogy) and solid TaTe₄ from the Materials Project. The heat would be −0.36 eV on Ta1, −0.35 eV on Ir1, −0.30 eV on Ir2, −0.11 eV on Te7, −0.09 eV on Te1, 1.51 eV on Te6, 1.61 eV on Te3, 1.64 eV on Te5, 1.65 eV on Te8, 2.10 eV on Te2 and 2.16 eV on Te4, in the growth that favours each. So those differences needn't be site preferences. The Al prefers the site of Ta2 to that of Ir1 by 0.10 eV where the host is grown poorest in Ta or Ir, and the site of Te7 to that of Ir1 by 0.05 eV where it is poorest in Te. At saturation the heat on Ta2 is 0.78 eV, with chemical potentials, counted from the elements at 0 K, of −1.18 eV for Al and −1.29 eV for Ta, in equilibrium with solid Al₂Te₃ from the Materials Project, solid IrAl from the Materials Project and solid IrTe₃ (structure by analogy). That heat depends on how stable solid IrTe₃ really is, for which only a predicted structure was used. The higher the heat at saturation, the less dissolves.", "With the Al on Ta2, relaxing moves the nearest atoms: 6 Te by between 0.37 Å inwards and 0.21 Å outwards; 2 Ir by 0.15 Å outwards. The Al ends 0.56 Å off the site, and as nearest neighbours has 6 Te at 2.66 to 2.85 Å. By the cell's stress and the host's bulk modulus, each atom of Al would swell the crystal by 6.7 Å³, or 25% of a mean atom's volume. This state has no moments, and no run started with one on the solute.", "On Ta1 the Al would change the volume by +6.2 Å³, and has 6 Te at 2.67 to 2.81 Å and 2 Ir at 3.66 Å. On Ir1 it would change the volume by +4.7 Å³, and has 6 Te at 2.68 to 2.80 Å and 2 Ta at 3.47 Å. On Ir2 it would change the volume by +5.0 Å³, and has 6 Te at 2.69 to 2.84 Å and 2 Ta at 3.42 Å. On Te7 it would change the volume by −2.7 Å³, ends 0.62 Å off the site, and has 3 Ir at 2.45 to 2.52 Å.", "No site between the atoms was calculated. Each cell was relaxed again after the Al had been pushed 0.3 Å off its place, so that no symmetry could hold it. That gained no more than 0.02 eV. A lower form may still have been missed. Zero-point motion and the entropy of vibrations are left out.", "Only the neutral solute was calculated. The host's bands only touch or overlap slightly, so the real crystal may have a gap, and a charged solute may then cost less.", "The remaining notes are on the crystal's structure and ground state.", "The ground state's bands, in r²SCAN+rVV10, touch or overlap only slightly, and that functional can close a real gap."]}, "run_times": {"this_property": ["Choice of a supercell: 1 s on 16 vCPUs (AMD EPYC).", "r²SCAN+rVV10 single point, 27 runs: from 55 s (24 atoms, 288 k-points) to 17 min (72 atoms, 96 k-points, spin-polarised) on 16 vCPUs, summing to 2.5 h.", "r²SCAN+rVV10 relaxation in a fixed cell, 39 runs (72 atoms, 8 k-points): from 41 s (5 steps) to 4.8 min (spin-polarised, 9 steps) on 16 vCPUs, summing to 94 min.", "Together these used 64 vCPU-hours.", "Its runs, timed or not, include those on the perfect crystal, but not any shared ones behind its elements' energies and its competing phases."]}}